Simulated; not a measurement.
{"formula": "Ba3InSb3", "space_group": "Pnma", "property": "refractive index and optical absorption", "method": {"name": "r²SCAN+rVV10 by independent particles, moved to HSE06's gap, without excitons, local fields, phonons or spin–orbit coupling", "program": "dft", "known_error": "In our tests on 54 crystals with direct gaps over 1.2 eV, it missed the refractive index measured below the gap by 3% on average, while Abbe numbers were about a quarter too high, and absorption near the edge was often only half the measured."}, "notes": ["If p, d or f levels of Sb form a band edge, spin–orbit coupling mixes them, which can brighten a weak or forbidden transition, though not one that parity forbids, and can shrink the spread between polarisations.", "The remaining notes are on the crystal's structure and ground state.", "The ground state's band edges weren't searched for again with spin–orbit coupling, so its gap with that may be too wide. The ground state's two gaps alone don't show whether spin–orbit coupling has inverted the bands.", "With spin–orbit coupling a gap in r²SCAN+rVV10 is usually too narrow, unless the bands are inverted, so it needn't be nearer the real one than the gap without."], "caution": "Some of these results are doubtful; see the notes after them.", "values": {"refractive_index_at_long_wavelengths": 3.27, "electronic_permittivity": 10.7, "refractive_index_at_589_nm": 3.9, "refractive_index_at_589_nm_by_polarisation": {"along a": 3.97, "along b": 3.77, "along c": 3.97}, "birefringence_at_long_wavelengths": 0.157, "birefringence_at_589_nm": 0.207, "abbe_number": null, "onset_of_direct_absorption_at_1_per_μm_eV": 0.99, "onset_above_band_gap_eV": 0.35, "onset_of_direct_absorption_at_10_per_μm_eV": 1.81, "direct_absorption_at_589_nm_per_μm": 21, "efficiency_of_an_ideal_solar_cell_0.5_μm_thick_by_direct_absorption_percent": 16.3}, "structure": {"cell": {"a": 14.439, "b": 4.921, "c": 15.364}, "sites": [["Ba", "4c", 0.069, 0.25, 0.1106], ["Ba", "4c", 0.2741, 0.25, 0.2863], ["Ba", "4c", 0.3578, 0.25, 0.9941], ["In", "4c", 0.0638, 0.25, 0.7021], ["Sb", "4c", 0.0376, 0.25, 0.3488], ["Sb", "4c", 0.102, 0.25, 0.8873], ["Sb", "4c", 0.2449, 0.25, 0.6197]], "relaxed_in": "r²SCAN+rVV10", "starting_structure": "a guess, made by putting other elements into another crystal's structure, and relaxing or resizing it with learned potentials"}, "ground_state": {"method": "r²SCAN+rVV10", "program": "dft", "energy_above_hull_meV_per_atom": 0, "magnetic_order": "none"}, "notes_on_the_results": {"notes": ["Every transition is moved up by 0.23 eV, which makes the least direct gap 0.63 eV, as in HSE06. That is also its band gap.", "The transition across r²SCAN+rVV10's least direct gap, at Γ, is forbidden or nearly so: its Kane energy 2|p|²/m is under 0.01 eV. The first transition at that point whose mean Kane energy is 1 eV or more lies 0.32 eV higher.", "Direct absorption that is under 1 per μm, but can still matter in a thick piece, begins at the least direct gap of 0.63 eV.", "Some polarisation reaches 1 per μm at 0.95 eV, and at 1.07 eV all of them do, a spread of 0.12 eV. By axis, it is first reached at 1.07 eV along a, 0.95 eV along b and 1.03 eV along c.", "Up to 8 eV, the mean ε₂, smoothed by 0.1 eV, has a peak of 14 at 2.7 eV.", "Light of 589 nm lies above the direct gap, so the index there is the real part of a complex one, which we haven't tested and which can change fast with the wavelength. The mean index rises by 0.0853 from 656 to 486 nm, for an Abbe number of 34.0, which doesn't count, since the crystal absorbs at or near those wavelengths.", "Sunlight (AM1.5G) offers 61.3 mA/cm² above the band gap of 0.63 eV, of which a film 500 nm thick on a mirror, with no reflection at its front, absorbs 49.9. With only the radiative loss of a perfect absorber with that gap, a film's efficiency would be 16.3%.", "Spin–orbit coupling, which is left out, narrows the least direct gap by 0.19 eV, and may move the onsets by as much. A solar cell's efficiency could be far from this one.", "The onsets share the error of HSE06's gap. In our tests on 27 semiconductors to which it gave under 1 eV, HSE06 missed the measured gap by 0.2 eV on average.", "The remaining notes are on the crystal's structure and ground state.", "In r²SCAN+rVV10, a gap as narrow as this crystal's is often half the real one, or less."]}, "run_times": {"this_property": ["HSE06 single point with band energies (28 atoms, 6 k-points, bands at 4 k-points): 46 s on 32 vCPUs (Intel Xeon).", "r²SCAN+rVV10 single point with independent-particle optics (28 atoms, 32 k-points, 418 bands, k·p interpolation between the k-points): 3.0 min on 16 vCPUs (Intel Xeon).", "r²SCAN+rVV10 single point with independent-particle optics (28 atoms, 32 k-points, 1 k-point for the optics, 99 empty bands): 81 s on 16 vCPUs (Intel Xeon).", "Together these used 95 vCPU-minutes."]}}